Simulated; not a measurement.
{"series": "Ions by the loss of Me from SiMe(OEt)ₙ, in the gas", "what_changes": "the number of OEt ligands, n", "about": "These values are gathered from the members' own records, and the series may have further members that aren't given here. A pair of members is compared in the methods that have both. The methods disagree on it if two put it in opposite orders, each by more than any stated margin, and it's otherwise too close to tell if one is within that margin. Signs are counted likewise. A percentage is null where the mean size is within the margin. Agreement between methods doesn't show that they're right.", "quantities": [{"quantity": "the threshold at 0 K of dissociative attachment, with the electron on what is lost, in eV", "methods_and_checks": ["A threshold is the least energy that an electron has to bring for the parts at rest, with no barrier or resonance calculated, and a negative one means that the step gives out energy. Single points in PySCF, in a triple-zeta basis with diffuse functions (quadruple zeta for CCSD(T)), on ωB97X-D3(BJ) structures, with a shared spin–orbit shift and, unless the value is vertical, zero-point energy. A member may never have been made. Each ion has the lowest form that any start reached. Other isomers weren't searched for, and may lie lower. Thresholds of attachment aren't checked against measurements."], "members": [{"member": "e⁻ + SiMe → Si + CH3⁻", "ωB97M-V": 2.98, "PBE0-D3(BJ)": 3.04, "r²SCAN-D4": 2.95, "B2GP-PLYP-D3(BJ)": 2.94, "CCSD(T)": 2.88}, {"member": "e⁻ + SiMe(OEt) → Si(OEt) + CH3⁻", "ωB97M-V": 3.16, "PBE0-D3(BJ)": 3.13, "r²SCAN-D4": 3.04, "B2GP-PLYP-D3(BJ)": 3.1, "CCSD(T)": 3.08}, {"member": "e⁻ + SiMe(OEt)2 → Si(OEt)2 + CH3⁻", "ωB97M-V": 1.52, "PBE0-D3(BJ)": 1.91, "r²SCAN-D4": 1.93, "B2GP-PLYP-D3(BJ)": 1.73, "CCSD(T)": 1.61}, {"member": "e⁻ + SiMe(OEt)3 → Si(OEt)3 + CH3⁻", "ωB97M-V": 4.19, "PBE0-D3(BJ)": 4.06, "r²SCAN-D4": 3.92, "B2GP-PLYP-D3(BJ)": 4.09}], "agreement": {"margin": 0.05, "all methods": {"on_each_member's_sign": {"agree": 4, "disagree": 0}, "on_each_pair's_order": {"agree": 6, "disagree": 0}}, "PBE0-D3(BJ) against ωB97M-V": {"on_each_member's_sign": {"agree": 4, "disagree": 0}, "on_each_pair's_order": {"agree": 6, "disagree": 0}, "mean_difference": 0.0725, "mean_absolute_difference_as_percent_of_the_mean_size": 5.1, "mean_absolute_difference_in_changes_between_members_as_percent_of_their_mean_size": 20.1}, "r²SCAN-D4 against ωB97M-V": {"on_each_member's_sign": {"agree": 4, "disagree": 0}, "on_each_pair's_order": {"agree": 6, "disagree": 0}, "mean_difference": -0.0025, "mean_absolute_difference_as_percent_of_the_mean_size": 7.0, "mean_absolute_difference_in_changes_between_members_as_percent_of_their_mean_size": 26.0}, "B2GP-PLYP-D3(BJ) against ωB97M-V": {"on_each_member's_sign": {"agree": 4, "disagree": 0}, "on_each_pair's_order": {"agree": 6, "disagree": 0}, "mean_difference": 0.0025, "mean_absolute_difference_as_percent_of_the_mean_size": 3.5, "mean_absolute_difference_in_changes_between_members_as_percent_of_their_mean_size": 11.6}, "CCSD(T) against ωB97M-V": {"on_each_member's_sign": {"agree": 3, "disagree": 0}, "on_each_pair's_order": {"agree": 3, "disagree": 0}, "mean_difference": -0.03, "mean_absolute_difference_as_percent_of_the_mean_size": 3.5, "mean_absolute_difference_in_changes_between_members_as_percent_of_their_mean_size": 11.6}}}, {"quantity": "the threshold at 0 K of dissociative ionisation, in eV", "methods_and_checks": ["A threshold is the least energy that an electron has to bring for the parts at rest, with no barrier or resonance calculated, and a negative one means that the step gives out energy. Single points in PySCF, in a triple-zeta basis with diffuse functions (quadruple zeta for CCSD(T)), on ωB97X-D3(BJ) structures, with a shared spin–orbit shift and, unless the value is vertical, zero-point energy. A member may never have been made. Each ion has the lowest form that any start reached. Other isomers weren't searched for, and may lie lower. The check that follows covers only the members that are marked as within it. On 16 measured thresholds of dissociative ionisation (of halomethanes, three hydrides and three carbonyls), ωB97M-V is off by a mean of 0.25 eV (2.1%), which passes the limit of 3% that was set beforehand, as do its trends."], "members": [{"member": "e⁻ + SiMe → Si⁺ + CH3 + 2 e⁻", "ωB97M-V": 10.92, "PBE0-D3(BJ)": 11.16, "r²SCAN-D4": 11.12, "B2GP-PLYP-D3(BJ)": 10.89, "CCSD(T)": 11.04}, {"member": "e⁻ + SiMe(OEt) → Si(OEt)⁺ + CH3 + 2 e⁻", "ωB97M-V": 9.13, "PBE0-D3(BJ)": 9.28, "r²SCAN-D4": 9.15, "B2GP-PLYP-D3(BJ)": 9.08, "CCSD(T)": 9.23}, {"member": "e⁻ + SiMe(OEt)2 → Si(OEt)2⁺ + CH3 + 2 e⁻", "ωB97M-V": 9.94, "PBE0-D3(BJ)": 9.99, "r²SCAN-D4": 9.81, "B2GP-PLYP-D3(BJ)": 9.9, "CCSD(T)": 10.06}, {"member": "e⁻ + SiMe(OEt)3 → Si(OEt)3⁺ + CH3 + 2 e⁻", "ωB97M-V": 9.92, "PBE0-D3(BJ)": 9.87, "r²SCAN-D4": 9.71, "B2GP-PLYP-D3(BJ)": 9.76}], "agreement": {"margin": 0.05, "all methods": {"on_each_member's_sign": {"agree": 4, "disagree": 0}, "on_each_pair's_order": {"agree": 5, "disagree": 0, "too_close_to_tell": 1}}, "PBE0-D3(BJ) against ωB97M-V": {"on_each_member's_sign": {"agree": 4, "disagree": 0}, "on_each_pair's_order": {"agree": 5, "disagree": 0, "too_close_to_tell": 1}, "mean_difference": 0.0975, "mean_absolute_difference_as_percent_of_the_mean_size": 1.2, "mean_absolute_difference_in_changes_between_members_as_percent_of_their_mean_size": 18.0}, "r²SCAN-D4 against ωB97M-V": {"on_each_member's_sign": {"agree": 4, "disagree": 0}, "on_each_pair's_order": {"agree": 5, "disagree": 0, "too_close_to_tell": 1}, "mean_difference": -0.03, "mean_absolute_difference_as_percent_of_the_mean_size": 1.4, "mean_absolute_difference_in_changes_between_members_as_percent_of_their_mean_size": 25.6}, "B2GP-PLYP-D3(BJ) against ωB97M-V": {"on_each_member's_sign": {"agree": 4, "disagree": 0}, "on_each_pair's_order": {"agree": 5, "disagree": 0, "too_close_to_tell": 1}, "mean_difference": -0.07, "mean_absolute_difference_as_percent_of_the_mean_size": 0.7, "mean_absolute_difference_in_changes_between_members_as_percent_of_their_mean_size": 7.4}, "CCSD(T) against ωB97M-V": {"on_each_member's_sign": {"agree": 3, "disagree": 0}, "on_each_pair's_order": {"agree": 3, "disagree": 0}, "mean_difference": 0.113, "mean_absolute_difference_as_percent_of_the_mean_size": 1.1, "mean_absolute_difference_in_changes_between_members_as_percent_of_their_mean_size": 1.1}}}, {"quantity": "the threshold at 0 K of dissociative attachment, with the electron on what remains, in eV", "methods_and_checks": ["A threshold is the least energy that an electron has to bring for the parts at rest, with no barrier or resonance calculated, and a negative one means that the step gives out energy. Single points in PySCF, in a triple-zeta basis with diffuse functions (quadruple zeta for CCSD(T)), on ωB97X-D3(BJ) structures, with a shared spin–orbit shift and, unless the value is vertical, zero-point energy. A member may never have been made. Each ion has the lowest form that any start reached. Other isomers weren't searched for, and may lie lower. Thresholds of attachment aren't checked against measurements."], "members": [{"member": "e⁻ + SiMe → Si⁻ + CH3", "ωB97M-V": 1.75, "PBE0-D3(BJ)": 1.52, "r²SCAN-D4": 1.3, "B2GP-PLYP-D3(BJ)": 1.64, "CCSD(T)": 1.52}, {"member": "e⁻ + SiMe(OEt) → Si(OEt)⁻ + CH3", "ωB97M-V": 2.87, "PBE0-D3(BJ)": 2.51, "r²SCAN-D4": 2.29, "B2GP-PLYP-D3(BJ)": 2.68, "CCSD(T)": 2.69}, {"member": "e⁻ + SiMe(OEt)2 → Si(OEt)2⁻ + CH3", "ωB97M-V": 1.88, "PBE0-D3(BJ)": 1.92, "r²SCAN-D4": 1.82, "B2GP-PLYP-D3(BJ)": 1.95, "CCSD(T)": 1.89}, {"member": "e⁻ + SiMe(OEt)3 → Si(OEt)3⁻ + CH3", "ωB97M-V": 2.65, "PBE0-D3(BJ)": 2.65, "r²SCAN-D4": 2.52, "B2GP-PLYP-D3(BJ)": 2.7}], "agreement": {"margin": 0.05, "all methods": {"on_each_member's_sign": {"agree": 4, "disagree": 0}, "on_each_pair's_order": {"agree": 5, "disagree": 1}}, "PBE0-D3(BJ) against ωB97M-V": {"on_each_member's_sign": {"agree": 4, "disagree": 0}, "on_each_pair's_order": {"agree": 5, "disagree": 1}, "mean_difference": -0.138, "mean_absolute_difference_as_percent_of_the_mean_size": 6.9, "mean_absolute_difference_in_changes_between_members_as_percent_of_their_mean_size": 34.6}, "r²SCAN-D4 against ωB97M-V": {"on_each_member's_sign": {"agree": 4, "disagree": 0}, "on_each_pair's_order": {"agree": 5, "disagree": 1}, "mean_difference": -0.305, "mean_absolute_difference_as_percent_of_the_mean_size": 13.3, "mean_absolute_difference_in_changes_between_members_as_percent_of_their_mean_size": 45.5}, "B2GP-PLYP-D3(BJ) against ωB97M-V": {"on_each_member's_sign": {"agree": 4, "disagree": 0}, "on_each_pair's_order": {"agree": 5, "disagree": 0, "too_close_to_tell": 1}, "mean_difference": -0.045, "mean_absolute_difference_as_percent_of_the_mean_size": 4.6, "mean_absolute_difference_in_changes_between_members_as_percent_of_their_mean_size": 22.8}, "CCSD(T) against ωB97M-V": {"on_each_member's_sign": {"agree": 3, "disagree": 0}, "on_each_pair's_order": {"agree": 3, "disagree": 0}, "mean_difference": -0.133, "mean_absolute_difference_as_percent_of_the_mean_size": 6.5, "mean_absolute_difference_in_changes_between_members_as_percent_of_their_mean_size": 21.4}}}]}